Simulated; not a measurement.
{"formula": "GeO", "space_group": "Pbcm", "property": "electronic permittivity and Born charges", "method": {"name": "HSE06 perturbation theory, with the ions held, on the structure from r²SCAN+rVV10", "program": "dft", "known_error": "In our tests of HSE06 on 19 crystals without moments, the electronic permittivity was typically 2% from the measured one, and at worst 35% too low."}, "notes": ["The indices and the reflectance, at normal incidence, hold well below the gap and above the vibrations, and the polarisability is by Clausius and Mossotti's relation. A single permittivity is a mean over directions, and the single index and the reflectance follow from the mean electronic permittivity. The principal indices are listed lowest first, and the birefringence is their spread.", "Tensors have x along a and y in the plane of a and b, and a Born tensor is that of the atom at its site's listed position, with a row for each direction of the field.", "The remaining notes are on the crystal's structure and ground state.", "The gap in r²SCAN+rVV10 is typically 20 to 30% too narrow, by our tests."], "caution": "Some of these results are doubtful; see the notes after them.", "structure": {"cell": {"a": 5.424, "b": 5.008, "c": 4.371}, "sites": [["Ge", "4d", 0.2164, 0.0269, 0.25], ["O", "4d", 0.1161, 0.3957, 0.25]], "relaxed_in": "r²SCAN+rVV10", "starting_structure": "a guess, made by putting other elements into another crystal's structure, and relaxing or resizing it with learned potentials"}, "values": {"electronic_permittivity": 5.43, "refractive_index": 2.33, "principal_refractive_indices": [2.23, 2.321, 2.437], "birefringence": 0.207, "reflectance_below_the_gap": 0.16, "electronic_polarisability_Å3_per_formula_unit": 4.23, "electronic_permittivity_tensor": [[4.97, 0, 0], [0, 5.39, 0], [0, 0, 5.94]], "born_charges_e": [{"site": "Ge", "mean": 2.87, "tensor": [[2.48, -0.31, 0], [0.1, 2.75, 0], [0, 0, 3.38]]}, {"site": "O", "mean": -2.87, "tensor": [[-2.48, 0.58, 0], [1.36, -2.75, 0], [0, 0, -3.38]]}]}, "measured": ["Measured on GeO (amorphous): refractive index 1.78."], "ground_state": {"method": "r²SCAN+rVV10", "program": "dft", "energy_above_hull_meV_per_atom": 278, "magnetic_order": "none"}, "notes_on_the_results": {"notes": ["Light that passes straight through the layers has indices of 2.321 and 2.437, which differ by 0.116.", "The structure's stability wasn't tested in HSE06. In r²SCAN+rVV10 a vibration at Γ is imaginary, at 260i cm⁻¹.", "The remaining notes are on the crystal's structure and ground state.", "Another structure of this formula, one built by analogy with a form of PbO, in space group Pca2_1, lies 108 meV per atom below the crystal."]}, "run_times": {"this_property": ["HSE06 single point (8 atoms, 24 k-points): 8 s on 16 vCPUs (AMD EPYC).", "HSE06 DFPT permittivity and Born charges with their ground state (8 atoms, 24 k-points, further k-points of its own for the field's response): 43 s on 16 vCPUs (Intel Xeon).", "Together these used 14 vCPU-minutes."]}}